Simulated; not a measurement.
{"formula": "NiSnF6", "space_group": "R-3", "property": "Mössbauer parameters", "of": {"nucleus": "119Sn"}, "method": {"name": "r²SCAN", "program": "dft", "known_error": "In our tests its isomer shifts missed 27 measured ones by 0.12 mm/s on average, and its splittings were typically a quarter off, and too large for tin(II)."}, "notes": ["The parameters are for atoms at rest. They are calculated without the U, on the structure and in the magnetic order that r²SCAN+U gave. The splitting has the sign of eQVzz, for the excited nucleus's tabulated quadrupole moment Q of −132 mb (Stone, IAEA, INDC(NDS)-0833, 2021).", "The hyperfine field rests on the calculated magnetic order, leaves out its orbital and dipolar parts, and isn't given as a value. At Sb in Pd₂MnSb it was 15% too large (Phys. Rev. C 13, OSTI 7362589).", "The isomer shift is against CaSnO₃ or SnO₂, from the density at the nucleus by a straight line that is fitted to measured shifts. How well it ranks similar crystals hasn't been tested.", "Spin–orbit coupling is left out, which can move the gradients at and beside Sn. In our tests it moved some heavy elements' by next to nothing, and Bi's in Bi₂Se₃ by over half.", "The gradients are those of the magnetic state, whose order, uneven filling of the orbitals or slight distortion can give a site a gradient or an asymmetry that the structure's symmetry forbids.", "The remaining notes are on the crystal's structure and ground state.", "In our tests on five chlorides and bromides, the gap in r²SCAN with a U was up to 1.5 eV too narrow. We have tested no fluoride, whose gap may be several eV too narrow.", "r²SCAN+U can choose the wrong magnetic order, or give one to a crystal that really has none."], "values": {"sites": {"Sn": {"isomer_shift_mm_per_s": -0.32, "quadrupole_splitting_mm_per_s": 0.08, "Vzz_1e21_V_per_m2": -0.98, "asymmetry": 0, "Vzz_axis": "along c", "contact_hyperfine_field_T": null}}}, "structure": {"cell": {"a": 5.085, "c": 13.86}, "sites": [["Ni", "3a", 0, 0, 0], ["Sn", "3b", 0, 0, 0.5], ["F", "18f", 0.002, 0.3673, 0.2492]], "relaxed_in": "r²SCAN+U (U = 2.4 eV on Ni)", "starting_structure": "a calculated one from the Materials Project"}, "ground_state": {"method": "r²SCAN+U", "program": "dft", "energy_above_hull_meV_per_atom": 0, "magnetic_order": "antiferromagnetic"}, "notes_on_the_results": {"notes": ["At Sn the calculation gives a contact hyperfine field of zero.", "By Löwdin's projections, Sn's valence shell holds 0.70 s and 1.18 p electrons, of which the p orbital along the axis of Vzz holds 0.40 electrons, and the two across it 0.39 each on average. These counts move charge from anions to cations, so they compare only between sites with like neighbours, and to about 0.03 electron. So small an imbalance says little about the gradient. In a few test crystals an s electron was worth about +3.6 mm/s of shift, and a p electron −0.4."]}, "run_times": {"this_property": ["r²SCAN single point (16 atoms, 49 k-points, spin-polarised): 20 s on 4 vCPUs (AMD EPYC).", "r²SCAN single point, 2 runs (16 atoms, 242 k-points, spin-polarised): 8 to 12 s each on 16 vCPUs (AMD EPYC).", "r²SCAN single point with electric field gradients (16 atoms, 242 k-points, spin-polarised): 17 s on 16 vCPUs (AMD EPYC).", "Together these used 11 vCPU-minutes."]}}